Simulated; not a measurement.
{"formula": "La2PdPtSb2", "space_group": "P3m1", "property": "relaxed structure and formation energy", "method": {"name": "r²SCAN+rVV10", "program": "our DFT code"}, "notes": ["A learned potential took the relaxation's first steps, and DFT finished it. No distortion of lower symmetry was looked for, except any that an order of spins or orbitals brings, so the crystal may be unstable against one.", "The values with spin–orbit coupling rest on a further run, with no atom moved. All the others leave it out. In our tests on six compounds, our DFT code and VASP differed by 0.01 eV per atom on average in the coupling's effect on the formation energy.", "The hull is built from a list of measured and predicted phases of these elements, in the same method. Most of those were relaxed by a learned potential and then loosely by DFT, which in a few left the potential's cell as it was.", "In our tests the cohesive energies of 22 transition metals missed by 0.4 eV per atom on average, and a compound carries its elements' errors in proportion.", "The states at the Fermi level are averaged over about 0.1 eV.", "A label such as La1 counts that element's sites, in the structure's order.", "Our list of phases has no other structure of this formula, so none was compared."], "values": {"formation_energy_eV_per_atom": -1.293, "energy_above_hull_meV_per_atom": 1, "cohesive_energy_eV_per_atom": 5.4, "band_gap_eV": 0.0, "states_at_fermi_level_per_eV_per_atom": 0.17, "unenhanced_sommerfeld_coefficient_mJ_per_K2_per_mol_of_atoms": 0.4, "density_g_per_cm3": 9.07, "volume_Å3_per_atom": 25.1, "magnetic_order": "none", "formation_energy_with_spin_orbit_eV_per_atom": -1.281, "band_gap_with_spin_orbit_eV": 0.0, "states_at_fermi_level_with_spin_orbit_per_eV_per_atom": 0.17, "dimensions_of_bonding": 3, "is_polar": true, "nearest_neighbours_Å": {"Pd–Sb": 2.66, "Pt–Sb": 2.66, "La–Pt": 3.24, "La–Pd": 3.25}, "neighbours": {"La1": "3 Pt at 3.24 Å, 6 Sb (3 at 3.32 and 3 at 3.41 Å) and 3 Pd at 3.48 Å", "La2": "3 Pd at 3.25 Å, 6 Sb (3 at 3.31 and 3 at 3.40 Å) and 3 Pt at 3.48 Å", "Pd": "3 Sb at 2.66 Å and 6 La (3 at 3.25 and 3 at 3.48 Å)", "Pt": "3 Sb at 2.66 Å and 6 La (3 at 3.24 and 3 at 3.48 Å)", "Sb1": "3 Pt at 2.66 Å and 6 La (3 at 3.31 and 3 at 3.41 Å)", "Sb2": "3 Pd at 2.66 Å and 6 La (3 at 3.32 and 3 at 3.40 Å)"}, "lowest_mixture_of_other_formulas": [{"formula": "LaPdSb", "space_group": "P6_3/mmc", "share_of_atoms": 0.5, "formation_energy_eV_per_atom": -1.263, "structure_is_from": "the Materials Project"}, {"formula": "LaPtSb", "space_group": "P6_3mc", "share_of_atoms": 0.5, "formation_energy_eV_per_atom": -1.325, "structure_is_by_analogy": true}], "energy_above_that_mixture_meV_per_atom": 1}, "structure": {"cell": {"a": 4.59, "c": 8.252}, "sites": [["La", "1a", 0, 0, 0], ["La", "1a", 0, 0, 0.499], ["Pd", "1b", "1/3", "2/3", 0.7265], ["Pt", "1c", "2/3", "1/3", 0.2262], ["Sb", "1b", "1/3", "2/3", 0.2596], ["Sb", "1c", "2/3", "1/3", 0.7568]], "relaxed_in": "r²SCAN+rVV10", "before_relaxation": {"source": "a calculated one from the Open Quantum Materials Database", "space_group": "P3m1", "cell": {"a": 4.625, "c": 8.239}, "sites": [["La", "1a", 0, 0, 0], ["La", "1a", 0, 0, 0.4986], ["Pd", "1b", "1/3", "2/3", 0.7173], ["Pt", "1c", "2/3", "1/3", 0.2173], ["Sb", "1b", "1/3", "2/3", 0.261], ["Sb", "1c", "2/3", "1/3", 0.7595]]}}, "notes_on_the_results": {"notes": ["The formation energy is relative to double hcp La, fcc Pd (ferromagnetic in r²SCAN+rVV10, unlike the real metal; the moments lower that metal by about 10 meV per Pd atom), fcc Pt and rhombohedral Sb.", "No lower state came from starting with parallel spins.", "It has no gap, as the valence and conduction bands overlap, by at least 0.45 eV.", "With spin–orbit coupling it has no gap, as the valence and conduction bands overlap by at least 0.36 eV. Without it there is none, as they overlap by at least 0.45 eV. The two overlaps come from different k-points, so a change in them needn't all be the coupling's."], "on_the_method": {"known_error": "On compounds with a large volume per atom in our tests, it missed measured formation enthalpies by 0.06 eV per atom and volumes by 1.7% on average. Its competing phases and elements may have used any of our builds. Put on one zero, their energies agreed within 0.13 meV per atom in nine of ten, but about one magnetic run in fifty ended in another state."}}, "run_times": {"relaxation_and_ground_state": ["The learned potential PET-MAD, first guess at the structure, which DFT may not use (6 atoms): 9 s on 4 vCPUs (AMD EPYC).", "Our DFT code, r²SCAN+rVV10 single point, 5 runs (6 atoms): from 9 s (243 k-points, light settings) to 24 s (726 k-points) on 4 vCPUs (AMD EPYC), summing to 79 s.", "Our DFT code, r²SCAN+rVV10 relaxation (6 atoms, 320 k-points, 8 steps): 16 s on 16 vCPUs (AMD EPYC).", "Our DFT code, r²SCAN+rVV10 single point with band energies, 2 runs (6 atoms, 375 k-points): 11 s (bands at 178 k-points) and 19 s (bands at 627 k-points) on 16 vCPUs (AMD EPYC).", "Our DFT code, r²SCAN+rVV10 single point with band energies (6 atoms, 375 k-points, bands at 11 k-points): 15 s on 4 vCPUs (AMD EPYC).", "Our DFT code, r²SCAN+rVV10 single point with density of states (6 atoms, 196 k-points, 1,568-point k-mesh for the density of states): 11 s on 16 vCPUs (AMD EPYC).", "Our DFT code, r²SCAN+rVV10+SOC single point with density of states (6 atoms, 196 k-points, 1,568-point k-mesh for the density of states): 32 s on 16 vCPUs (AMD EPYC).", "Our DFT code, r²SCAN+rVV10+SOC single point with band energies (6 atoms, 196 k-points, bands at 10 k-points): 11 s on 16 vCPUs (AMD EPYC).", "Together these used 34 vCPU-minutes."]}}